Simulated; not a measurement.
{"formula": "SrMg2BiSb", "space_group": "P3m1", "property": "relaxed structure and formation energy", "method": {"name": "r²SCAN+rVV10", "program": "our DFT code", "known_error": "On compounds with a large volume per atom in our tests, it missed measured formation enthalpies by 0.06 eV per atom and volumes by 1.7% on average. Its competing phases and elements may have used one too. Put on one zero, their energies agreed within 0.13 meV per atom in nine of ten, but about one magnetic run in fifty ended in another state."}, "notes": ["A learned potential took the relaxation's first steps, and DFT finished it. No distortion of lower symmetry was looked for, except any that an order of spins or orbitals brings, so the crystal may be unstable against one.", "The values with spin–orbit coupling rest on a further run, with no atom moved. All the others leave it out. In our tests on six compounds, our DFT code and VASP differed by 0.01 eV per atom on average in the coupling's effect on the formation energy.", "The hull is built from a list of measured and predicted phases of these elements, in the same method. Most of those were relaxed by a learned potential and then loosely by DFT, which in a few left the potential's cell as it was.", "Without spin–orbit coupling, which lowers free atoms of Tl, Pb, Bi and Po, the cohesive energy is too high.", "A label such as Mg1 counts that element's sites, in the structure's order.", "Our list of phases has no other structure of this formula, so none was compared.", "Without spin–orbit coupling, the gap in r²SCAN+rVV10 of a compound of Pb, Bi or Po can be far wider than the real one, as it is in PbTe and Bi₂Te₃.", "With spin–orbit coupling a gap in r²SCAN+rVV10 is usually too narrow, so it needn't be nearer the real one than the gap without."], "values": {"formation_energy_eV_per_atom": -0.841, "energy_above_hull_meV_per_atom": 2, "cohesive_energy_eV_per_atom": 3.02, "band_gap_eV": 1.22, "gap_is_direct": false, "least_direct_gap_eV": 1.57, "density_g_per_cm3": 5.03, "volume_Å3_per_atom": 30.82, "magnetic_order": "none", "formation_energy_with_spin_orbit_eV_per_atom": -0.827, "band_gap_with_spin_orbit_eV": 0.74, "least_direct_gap_with_spin_orbit_eV": 1.12, "dimensions_of_bonding": 3, "is_polar": true, "nearest_neighbours_Å": {"Mg–Sb": 2.89, "Mg–Bi": 2.91, "Sr–Sb": 3.39}, "neighbours": {"Sr": "3 Sb at 3.39 Å, 3 Bi at 3.41 Å and 6 Mg (3 at 3.98 and 3 at 4.06 Å)", "Mg1": "3 Sb at 2.89 Å, 1 Bi at 2.96 Å, 3 Mg at 3.39 Å and 3 Sr at 3.98 Å", "Mg2": "1 Sb at 2.89 Å, 3 Bi at 2.91 Å and 3 Mg at 3.39 Å", "Bi": "4 Mg (3 at 2.91 and 1 at 2.96 Å) and 3 Sr at 3.41 Å", "Sb": "4 Mg at 2.89 Å and 3 Sr at 3.39 Å"}, "lowest_mixture_of_other_formulas": [{"formula": "SrMg2Bi2", "space_group": "P-3m1", "share_of_atoms": 0.5, "formation_energy_eV_per_atom": -0.753, "structure_is_from": "the Materials Project"}, {"formula": "SrMg2Sb2", "space_group": "P-3m1", "share_of_atoms": 0.5, "formation_energy_eV_per_atom": -0.931, "structure_is_from": "the Materials Project"}], "energy_above_that_mixture_meV_per_atom": 2}, "structure": {"cell": {"a": 4.753, "c": 7.875}, "sites": [["Sr", "1a", 0, 0, 0], ["Mg", "1b", "1/3", "2/3", 0.3668], ["Mg", "1c", "2/3", "1/3", 0.6203], ["Bi", "1b", "1/3", "2/3", 0.743], ["Sb", "1c", "2/3", "1/3", 0.2532]], "relaxed_in": "r²SCAN+rVV10", "before_relaxation": {"source": "a calculated one from the Open Quantum Materials Database", "space_group": "P3m1", "cell": {"a": 4.793, "c": 7.914}, "sites": [["Sr", "1a", 0, 0, 0], ["Mg", "1b", "1/3", "2/3", 0.3651], ["Mg", "1c", "2/3", "1/3", 0.6201], ["Bi", "1b", "1/3", "2/3", 0.7428], ["Sb", "1c", "2/3", "1/3", 0.2512]]}}, "notes_on_the_results": {"notes": ["The formation energy is relative to fcc Sr (ferromagnetic in r²SCAN+rVV10, unlike the real metal; the moments lower it by about 8 meV per atom), hcp Mg, rhombohedral Bi and rhombohedral Sb.", "No moments survive from a start with parallel spins.", "The band gap is indirect, from Γ to M. The least direct gap lies at Γ."]}, "run_times": {"relaxation_and_ground_state": ["The learned potential PET-MAD, first guess at the structure, which DFT may not use (5 atoms): 17 s on 4 vCPUs (AMD EPYC).", "Our DFT code, r²SCAN+rVV10 single point, 3 runs (5 atoms): from 6 s (48 k-points) to 12 s (75 k-points, spin-polarised) on 4 vCPUs (AMD EPYC), summing to 29 s.", "Our DFT code, r²SCAN+rVV10 relaxation (5 atoms, 75 k-points, 5 steps): 11 s on 4 vCPUs (AMD EPYC).", "Our DFT code, r²SCAN+rVV10 single point with band energies, 2 runs (5 atoms, 75 k-points): 9 s (bands at 25 k-points) and 15 s (bands at 68 k-points) on 4 vCPUs (AMD EPYC).", "Our DFT code, r²SCAN+rVV10+SOC single point with band energies (5 atoms, 48 k-points, bands at 10 k-points): 11 s on 4 vCPUs (AMD EPYC).", "Our DFT code, r²SCAN+rVV10+SOC single point with band energies (5 atoms, 48 k-points, with a search for the band edges over many further k-points): 8 s on 16 vCPUs (AMD EPYC).", "Together these used 8.3 vCPU-minutes."]}}